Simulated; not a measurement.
{"formula": "Mg2HgTe3", "space_group": "Cc", "property": "point defect", "of": {"defect": "Al on Mg's site", "site": ["Mg", "4a", 0, 0.0827, 0]}, "method": {"name": "DD-RSH-CAM supercell at one k-point, with the atoms held where r²SCAN+rVV10 left them after a search in PBEsol, and corrected for its size", "program": "VASP 6.6.1, with our DFT code for the band gap and the permittivities, and pydefect 0.10.1 for the correction", "known_error": "Seventeen donors' levels were 0.19 eV from measured ones on average, but the six deeper than 0.1 eV were 0.4 off and the worst 1.7."}, "notes": ["Charges from +1 to −1 were calculated, in a supercell of 48 atoms whose images lie 12.1 Å apart. There, at one mean-value k-point, away from Γ, VASP relaxed twelve defect structures with PBEsol, and then, with r²SCAN+rVV10, the best at each charge that the defect held. A relaxation stops, often at its first step in the second functional, once it is predicted to gain under 4 meV more in the first or 8 meV in the second, and that gain is counted. One that runs out of steps may have up to 50 meV left. The size correction (after Kumagai and Oba) uses a static permittivity of 10.3 to 11.1 by axis. Of two sites it is on the one that is lowest at a charge of +1, by 0.01 eV in PBEsol. Its other charges were started only there, and on another site its levels may differ.", "Only the nearest neighbours are listed, so longer bonds may be left out.", "The remaining notes are on the crystal's structure and ground state.", "The gap in r²SCAN+rVV10 is typically 20 to 30% too narrow, by our tests.", "With spin–orbit coupling a gap in r²SCAN+rVV10 is usually too narrow, so it needn't be nearer the real one than the gap without."], "structure": {"cell": {"a": 7.917, "b": 13.709, "c": 7.936, "beta": 109.59}, "sites": [["Mg", "4a", 0, 0.0827, 0], ["Mg", "4a", 0.0044, 0.2496, 0.5006], ["Hg", "4a", 0.0025, 0.4159, 0.9991], ["Te", "4a", 0.3739, 0.0854, 0.1207], ["Te", "4a", 0.3771, 0.253, 0.6286], ["Te", "4a", 0.3832, 0.4161, 0.128]], "relaxed_in": "r²SCAN+rVV10", "starting_structure": "a calculated one from the Alexandria database"}, "values": {"host_band_gap_eV": 2.56, "stable_charges": [1, -1], "transition_levels": [{"charges": "+1/-1", "above_valence_band_eV": 2.33, "below_conduction_band_eV": 0.23}]}, "ground_state": {"method": "r²SCAN+rVV10", "program": "our DFT code", "energy_above_hull_meV_per_atom": 12, "magnetic_order": "none"}, "notes_on_the_results": {"notes": ["VASP then ran DD-RSH-CAM on three of the defect's structures and on the perfect cell, with the atoms held. Those are the states that were stable in r²SCAN or might become so, and the hybrid hasn't tested any other charge. The valence-band top is the perfect cell's highest level, moved by r²SCAN's step from its k-point to the true top, and the gap of 2.6 eV is DD-RSH-CAM's by our DFT code. These values leave out spin–orbit coupling, which narrows the ground state's gap by 0.24 eV. DD-RSH-CAM's share of exact exchange falls from 100% at short range to 15% at long range, which is the inverse of the crystal's electronic permittivity, and is half way between at 0.4 Å.", "As the Fermi level rises through the gap, the defect's charge goes from +1 to −1. (+1/−1) lies 2.33 eV above the valence-band top and 0.23 eV below the conduction-band bottom. It takes more than one electron at once (negative U), and there the charge 0 lies 0.21 eV higher by a hydrogen-like estimate.", "Counting from the valence-band top, the study from r²SCAN+rVV10's energies, in HSE06's gap of 2.1 eV, has (+1/−1) at 1.88 eV. That puts (+1/−1) 0.20 eV below HSE06's conduction-band bottom.", "At a charge of +1, it has 4 Te at 2.65 Å, where Mg had 4 Te at 2.78 Å. At a charge of −1, it has 4 Te at 2.58 to 2.67 Å, where Mg had 4 Te at 2.78 Å, and one Hg atom has moved 2.2 Å off its site.", "At a charge of −1 the extra electrons spread widely from each of the search's usual starting structures that settled in PBEsol, whose conduction band lies too low. So four distorted starting structures were relaxed again at a k-point where that band lies 0.17 eV higher. The lowest structure that kept those electrons localised was relaxed in r²SCAN+rVV10 at the usual k-point, and kept them there too."]}, "run_times": {"this_property": ["Our DFT code, r²SCAN DFPT permittivity and Born charges with their ground state (12 atoms, 36 k-points, 6×6×6 k-mesh for the density and further k-points of its own for the field's response): 8 s on one H100 GPU.", "Our DFT code, RPA@r²SCAN dielectric matrix at one q-point with its ground state (12 atoms, 1 k-point, 1,692 empty bands, 150 eV screening cutoff): 35 s on 16 vCPUs (AMD EPYC).", "Our DFT code, DD-RSH-CAM single point (12 atoms, 3×3×3 k-mesh): 2.7 min on 16 vCPUs (AMD EPYC).", "Our DFT code, DD-RSH-CAM's screened stand-in single point with band energies (12 atoms, 3×3×3 k-mesh, bands at 4 k-points): 4.3 min on 16 vCPUs (AMD EPYC).", "Our DFT code, r²SCAN single point, 2 runs (12 atoms): 13 s (3×3×3 k-mesh) and 30 s (96 k-points) on 4 vCPUs (AMD EPYC).", "Our DFT code, r²SCAN single point with band energies (12 atoms, 3×3×3 k-mesh, bands at 80 k-points): 18 s on 16 vCPUs (AMD EPYC).", "Our DFT code, r²SCAN single point with band energies, 4 runs (12 atoms): from 15 s (3×3×3 k-mesh, bands at 8 k-points) to 34 s (60 k-points, bands at 4 k-points) on 4 vCPUs (AMD EPYC), summing to 85 s.", "Our DFT code, HSE06 single point with band energies (12 atoms, 3×3×3 k-mesh, bands at 3 k-points): 2.5 min on 16 vCPUs (AMD EPYC).", "Our DFT code, r²SCAN DFPT Γ-point phonons, permittivity and Born charges with their ground state (12 atoms, 36 k-points, 6×6×6 k-mesh for the density and further k-points of its own for the field's response): 3.6 min on 16 vCPUs (AMD EPYC).", "pydefect, finite-size charge corrections, 18 runs: 2 to 3 s each on 4 vCPUs (AMD EPYC), summing to 52 s.", "Its runs, timed or not, include those on the perfect crystal, and the semilocal search for the defect's structures."]}}